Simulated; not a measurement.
{"material": "amorphous Ge₂₃Si₁₁Se₄₀S₂₆", "family": "infrared chalcogenide glasses", "design": {"base": "Se", "second": "S", "second_percent": 26, "third": "Si", "third_percent": 11, "fourth": "Ge", "fourth_percent": 23}, "nominal_atomic_percent": {"Ge": 23.0, "S": 26.0, "Se": 40.0, "Si": 11.0}, "method": "One cell of this glass, which learned potentials quenched from the melt and DFT then relaxed. One cell's values scatter about the glass's. The melts were cooled under a load, which was chosen to bring six trial glasses near their measured densities. So fast a quench leaves more disorder than a real glass has, and the composition may really crystallise or unmix. VASP then calculated the cells in r²SCAN+rVV10 at one k-point, without spin. A cell counts as relaxed if no force is over 0.15 eV/Å. A learned potential proposes how the ions follow a strain or a field, and directions in which it slides are pinned. That can leave one cell's modulus a fifth too high. The moduli are Voigt's averages, an upper bound. Neighbours are counted within 0.4 Å of the sum of their covalent radii but not across four-membered rings, and their means are over the atoms. The mean bond length averages each kind of bond's median. The formation energy is from the elements' crystals and molecules, whose runs had their own cutoff and k-meshes, with no correction. The electrons' responses are plain r²SCAN's. The spectrum is of independent electrons on a finer mesh, with the empty bands raised by HSE06's shift. Tauc's line is fitted where α is 100,000 to 400,000 per cm. The index is at 1550 nm, from that spectrum alone. The index leaves out the defects' absorption, below the Tauc gap or under 0.25 eV in r²SCAN. A nearly gapless cell's index can be a fifth from the others'.", "check_against_measurements": {"summary": "Against measurements on chalcogenide films and glasses, this method's mean error, and its root-mean-square error in a change, were: density 3% low and 4% (32 cases, and 1 with no value); Young's modulus 14% low and 20% (32 cases); index 7% high and 11% (18 cases); dielectric constant κ 4% high and 24% (8 cases, and 2 with no value); Tauc gap 22% low and 29% (27 cases). Over amorphous materials of all sorts, they were 1% high and 2% for 50 bond lengths, and 1% high and 13% for 53 coordination numbers. Between like materials the Tauc gap did no better than predicting no change. There were too few cases to judge dielectric constant κ. No formation energy or thermal conductivity was compared.", "properties": {"density": {"bar": "met", "least_change_taken_as_resolved": "10%"}, "Young's modulus": {"bar": "missed, with an error in a change of 20%, against a bar of 13% and 44% for predicting no change", "least_change_taken_as_resolved": "22%"}, "refractive index": {"bar": "missed, with an error in a change of 11%, against a bar of 3.5% and 22% for predicting no change", "least_change_taken_as_resolved": "13%"}, "mean bond length": {"bar": "missed, with an error in a change of 2.7% among films, against a bar of 2% and 22% for predicting no change", "least_change_taken_as_resolved": "4%"}, "mean coordination number": {"bar": "missed, with an error in a change of 13% (15% among films), against a bar of 10% and 69% for predicting no change", "least_change_taken_as_resolved": "17%"}}, "failed": {"Tauc gap, between like materials": "an error in a change of 29%, against a bar of 9% and 24% for predicting no change"}}, "atoms_in_the_cell": {"Ge": 23, "S": 26, "Se": 40, "Si": 11}, "density_g_per_cm3": 3.321, "youngs_modulus_gpa": 15.602, "mean_coordination": 2.68, "mean_bond_length_angstrom": 2.292, "formation_energy_ev_per_atom": -0.325, "static_dielectric_constant": 6.7, "refractive_index": 2.219, "tauc_gap_ev": 1.942, "bulk_modulus_gpa": 12.611, "shear_modulus_gpa": 6.03, "electronic_dielectric_constant": 4.874, "hse06_gap_between_levels_at_gamma_ev": 1.278, "failures": [], "structure_from_the_learned_potential": {"cubic_cell_side_angstrom": 14.33, "positions_angstrom": {"Ge": [[13.155, 2.653, 8.467], [4.216, 7.545, 5.974], [1.488, 5.844, 12.397], [0.412, 13.952, 8.15], [3.136, 11.351, 1.398], [4.004, 8.622, 8.889], [11.927, 0.387, 6.106], [0.534, 3.7, 4.62], [5.617, 10.353, 13.297], [2.212, 11.047, 12.484], [3.959, 3.584, 11.231], [10.309, 8.048, 9.88], [11.338, 2.722, 5.131], [5.894, 1.465, 2.044], [14.048, 11.799, 1.686], [2.957, 2.213, 3.814], [7.072, 7.536, 3.972], [13.558, 1.965, 11.633], [9.393, 5.759, 4.741], [4.79, 6.991, 12.377], [13.455, 5.308, 14.2], [10.622, 11.803, 1.939], [1.825, 9.985, 4.299]], "S": [[8.656, 12.578, 8.635], [5.029, 6.619, 4.118], [2.171, 12.792, 8.858], [10.429, 9.999, 3.288], [3.742, 10.492, 3.373], [1.667, 10.72, 6.418], [11.61, 3.279, 2.961], [5.387, 14.17, 8.609], [11.94, 6.288, 1.164], [7.955, 0.421, 6.336], [11.489, 6.509, 4.551], [0.809, 10.257, 10.944], [7.754, 2.454, 2.795], [1.798, 4.118, 11.021], [10.192, 0.814, 0.861], [6.911, 9.51, 2.92], [2.103, 9.881, 0.054], [0.068, 5.439, 3.314], [8.563, 9.223, 9.17], [5.222, 13.966, 3.172], [2.732, 7.56, 11.732], [13.295, 13.027, 9.604], [12.082, 9.384, 9.955], [0.769, 1.898, 3.337], [6.72, 0.998, 0.036], [7.848, 11.128, 5.685]], "Se": [[11.296, 0.85, 11.827], [14.23, 9.813, 3.011], [5.544, 8.169, 14.268], [8.253, 7.392, 6.015], [0.554, 7.534, 8.502], [11.349, 1.128, 8.26], [13.153, 10.584, 14.15], [5.163, 9.465, 6.776], [1.455, 5.318, 0.381], [1.016, 1.827, 8.675], [8.485, 12.675, 2.388], [9.349, 3.709, 5.974], [7.933, 1.5, 10.079], [1.847, 7.665, 5.016], [4.314, 10.878, 11.424], [7.749, 10.71, 12.35], [11.122, 6.52, 8.291], [14.176, 13.921, 5.866], [4.292, 0.596, 4.935], [3.768, 6.317, 7.872], [5.058, 4.741, 13.013], [10.989, 11.48, 13.958], [12.437, 13.258, 2.536], [1.656, 13.166, 1.708], [4.019, 2.89, 1.823], [12.73, 3.994, 10.271], [4.271, 1.298, 11.728], [13.032, 2.916, 14.075], [6.065, 7.505, 10.416], [13.123, 3.996, 6.343], [10.894, 12.672, 5.602], [9.193, 3.66, 13.742], [8.287, 5.982, 2.658], [1.399, 13.275, 12.426], [9.476, 7.379, 11.973], [13.557, 6.581, 12.215], [5.244, 12.038, 0.595], [2.689, 3.896, 5.487], [12.78, 9.259, 6.287], [5.034, 3.571, 9.127]], "Si": [[7.51, 0.023, 8.411], [12.292, 5.305, 3.022], [12.692, 8.185, 8.297], [10.861, 2.096, 13.607], [8.438, 2.012, 0.82], [7.868, 8.784, 11.132], [0.781, 12.327, 10.44], [8.848, 12.817, 6.517], [0.641, 8.857, 6.668], [8.463, 10.78, 3.658], [5.642, 1.511, 9.921]]}}, "structure_relaxed_by_dft": {"cubic_cell_side_angstrom": 14.4, "positions_angstrom": {"Ge": [[13.31, 2.463, 8.182], [4.209, 7.693, 5.881], [1.497, 5.719, 12.307], [0.734, 13.799, 8.087], [2.978, 11.442, 1.663], [3.709, 9.309, 8.476], [12.486, 0.029, 5.669], [0.336, 3.734, 4.686], [5.556, 10.116, 13.841], [2.324, 11.013, 12.763], [4.054, 3.653, 11.204], [10.412, 8.155, 10.184], [10.93, 2.582, 5.038], [5.806, 1.608, 2.013], [14.034, 12.035, 1.91], [2.854, 2.284, 3.916], [7.109, 7.762, 3.91], [13.541, 1.833, 11.488], [9.428, 5.995, 4.647], [4.757, 6.92, 12.712], [13.456, 5.258, 14.103], [10.599, 11.966, 1.9], [1.701, 10.173, 4.72]], "S": [[8.581, 12.78, 8.53], [5.142, 6.656, 4.157], [2.55, 12.891, 9.081], [10.326, 10.094, 3.112], [3.585, 10.792, 3.746], [1.68, 10.215, 7.113], [11.335, 3.432, 2.837], [5.583, 0.344, 8.172], [12.029, 6.339, 1.001], [8.395, 0.448, 6.045], [11.54, 6.663, 4.346], [0.984, 10.328, 11.113], [7.67, 2.712, 2.595], [1.856, 3.991, 10.926], [10.072, 0.871, 0.696], [6.761, 9.744, 2.935], [1.972, 9.937, 0.319], [14.363, 5.319, 3.157], [8.66, 9.502, 9.92], [5.258, 14.216, 3.262], [2.795, 7.446, 11.747], [13.713, 13.123, 9.727], [12.306, 9.299, 9.97], [0.66, 1.76, 3.7], [6.571, 1.023, 0.003], [7.867, 11.335, 5.612]], "Se": [[11.234, 0.82, 11.717], [14.205, 10.095, 3.329], [5.1, 7.97, 0.398], [8.406, 7.78, 5.868], [0.339, 6.932, 8.541], [11.774, 0.754, 7.975], [13.237, 10.675, 0.087], [5.115, 9.74, 6.451], [1.385, 5.154, 0.214], [1.17, 1.731, 8.202], [8.467, 12.864, 2.343], [9.171, 4.087, 5.928], [8.201, 1.836, 9.649], [1.824, 7.694, 4.919], [4.441, 10.533, 11.811], [7.888, 10.206, 13.49], [10.816, 6.572, 8.47], [0.29, 13.081, 5.948], [4.398, 0.844, 5.009], [3.701, 6.849, 7.988], [4.921, 4.621, 13.213], [11.175, 11.682, 14.015], [12.347, 13.478, 2.612], [1.607, 13.357, 1.846], [3.801, 2.863, 1.818], [12.897, 3.817, 10.021], [4.566, 1.361, 11.395], [12.965, 2.863, 13.909], [6.254, 7.563, 10.979], [12.941, 3.974, 6.245], [11.21, 12.309, 5.942], [9.07, 3.634, 13.533], [8.302, 6.262, 2.547], [1.691, 13.287, 12.633], [9.887, 7.388, 12.348], [13.648, 6.489, 12.091], [5.085, 12.032, 0.789], [2.56, 4.112, 5.425], [12.888, 8.994, 6.374], [5.262, 4.035, 9.199]], "Si": [[7.723, 0.26, 8.073], [12.238, 5.306, 2.886], [12.65, 7.924, 8.376], [10.775, 2.09, 13.478], [8.322, 2.083, 0.655], [8.062, 8.676, 11.804], [1.103, 12.408, 10.587], [9.127, 12.859, 6.448], [0.609, 8.37, 6.827], [8.417, 10.948, 3.599], [5.913, 1.879, 9.615]]}}, "run_times": ["melt and quench on a learned NEP in LAMMPS, and an anneal on PET-MAD-S 1.6, 6 runs (100 atoms): 1,067 to 1,987 s each on 4 vCPUs (AMD EPYC).", "r²SCAN+rVV10 relaxation in VASP, 6 runs (100 atoms): 408 to 2,350 s each on 16 vCPUs (AMD EPYC).", "r²SCAN response to a field in VASP, 4 runs (100 atoms): 2,158 to 3,522 s each on 16 vCPUs (AMD EPYC).", "r²SCAN+rVV10 force constants in VASP, 4 runs (100 atoms): 558 to 2,065 s each on 16 vCPUs (AMD EPYC, Intel Xeon).", "r²SCAN+rVV10 elastic constants in VASP, 6 runs (100 atoms): 1,011 to 1,539 s each on 16 vCPUs (AMD EPYC, Intel Xeon).", "HSE06 levels in VASP, 4 runs (100 atoms): 236 to 1,313 s each on 16 vCPUs (AMD EPYC).", "r²SCAN optical spectrum in VASP, 4 runs (100 atoms): 458 to 934 s each on 16 vCPUs (AMD EPYC)."]}